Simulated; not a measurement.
{"formula": "Zr3Ir2Cu", "space_group": "Cmmm", "property": "plasma frequency and Fermi velocity", "method": {"name": "r²SCAN", "program": "The DFT code and BoltzTraP2 26.3.1", "known_error": "In our tests on 28 metals, its plasma frequencies missed the measured ones by 13% in the median and were mostly too high, most of all in the magnets Fe and FeSn, at 1.7 and 2.6 times the measured."}, "notes": ["BoltzTraP2 interpolated the bands from 1134 irreducible k-points. The sums over the Fermi surface are at 300 K, without spin–orbit coupling. The plasma frequency is Drude's, unscreened. All electrons are taken to have one mean free path λ, which isn't calculated. Correlations that make electrons heavier are left out."], "values": {"plasma_frequency_eV": 4.41, "rms_fermi_velocity_1e5_m_per_s": 4.53, "resistivity_times_mean_free_path_1e-16_ohm_m2": 12.1, "lowest_plasma_frequency_eV": 4.2, "highest_plasma_frequency_eV": 4.54, "resistivity_times_mean_free_path_along_best_axis_1e-16_ohm_m2": 12.0, "resistivity_times_mean_free_path_along_worst_axis_1e-16_ohm_m2": 12.3}, "structure": {"cell": {"a": 4.616, "b": 13.912, "c": 6.606}, "sites": [["Zr", "4k", 0, 0, 0.2522], ["Zr", "8n", 0, 0.3333, 0.2504], ["Ir", "2b", 0.5, 0, 0], ["Ir", "2c", 0.5, 0, 0.5], ["Ir", "4i", 0, 0.1638, 0], ["Cu", "4j", 0, 0.174, 0.5]], "relaxed_in": "r²SCAN", "starting_structure": "a calculated one from the Alexandria database"}, "ground_state": {"method": "r²SCAN", "program": "dft", "energy_above_hull_meV_per_atom": 96, "magnetic_order": "none"}, "notes_on_the_results": {"notes": ["The plasma frequency is 4.54 eV along b, 4.49 along a and 4.20 along c, with a root mean square of 4.41. On their own k-mesh, these sums have 0.64 states per eV and atom at the Fermi level.", "The resistivity times λ is 12.0 × 10⁻¹⁶ Ω m² along b, 12.1 along a and 12.3 along c, with a harmonic mean of 12.1."]}, "run_times": {"this_property": ["r²SCAN single point with band energies, 8 runs (12 atoms, 192 k-points): from 7 s (bands at 72 k-points) to 33 s (bands at 567 k-points) on 16 vCPUs, summing to 2.1 min.", "BoltzTraP2, band interpolation and Boltzmann transport, 4 runs (12 atoms, 9 bands): from 4 s (72 irreducible k-points) to 9 s (1,134 irreducible k-points) on 4 vCPUs (AMD EPYC), summing to 23 s.", "Together these used 35 vCPU-minutes."]}}